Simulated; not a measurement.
{"formula": "YCo4B4", "space_group": "P4_2/nmc", "property": "surface energy and work function", "of": {"face": "(1 0 0)", "termination": "B, with half a plane of Co at 0.39 Å and YCo2B2 at 1.62 Å beneath it as cut"}, "method": {"name": "r²SCAN on a slab", "program": "dft", "known_error": "In our r²SCAN tests on four faces of Fe and Ni, work functions were 0.25 to 1.0 eV too low, and Fe's mean surface energy matched measurement; other magnets' are untested."}, "notes": ["The slab was started in the crystal's magnetic order, and no other was tried at the face.", "The surface stress is rough: in our test on one face of a metal, it went from 0.8 to 1.9 N/m with the mesh and the thickness.", "The moments are sizes, for each element's outermost atoms, however deep those lie. Each is within a sphere whose radius is about 0.4 of its atom's shortest bond, so a change in that bond at the face changes the value by that alone.", "The cut isn't flat, but goes round some atoms.", "The cut breaks 23.1 Co–B (2.08 to 2.12 Å), 23.1 Y–B (2.86 to 2.88 Å), 23.1 Y–Co (2.94 to 2.97 Å), 5.8 B–B (1.75 Å) and 5.8 Co–Co (2.54 Å) bonds per nm², for the two new faces together.", "The slab is bare and stoichiometric. A learned potential (PET-OMat) chose its cut and starting positions, from which r²SCAN relaxed it. A reconstruction may have been missed, and no other thickness was tried.", "The remaining notes are on the crystal's structure and ground state.", "A real form can lie above another if it is made at high pressure or temperature. DFT can also misrank two forms, as r²SCAN puts rutile above anatase, and hcp Co above bcc.", "r²SCAN puts the magnetic metals Cr, Fe and Co too low in energy beside many of their compounds, so one that has been made can seem unstable, most of all where that element is among its competing phases.", "r²SCAN can give a metal moments that are too large, or that the real one lacks, and can choose the wrong order."], "caution": "Some of these results are doubtful; see the notes after them.", "values": {"surface_energy_J_per_m2": 2.83, "work_function_eV": 4.43, "tensile_surface_stress_averaged_over_directions_N_per_m": 1.1, "outer_atoms_move_out_from_slab_middle_A": {"B": -0.39}, "moment_within_spheres_of_topmost_atoms_μB": {"Co": 1.22}, "their_moment_within_spheres_in_the_crystal_μB": {"Co": 0.59}}, "structure": {"origin_choice": 2, "cell": {"a": 4.995, "c": 6.929}, "sites": [["Y", "2a", 0.75, 0.25, 0.75], ["Co", "8g", 0.25, 0.5044, 0.6157], ["B", "8g", 0.25, 0.0743, 0.9098]], "relaxed_in": "r²SCAN", "starting_structure": "a calculated one from the Materials Project", "slab": {"atoms": 108, "thickness_A": 15.0, "surface_cell": {"a": 8.5, "b": 8.58, "gamma": 108.4}}}, "ground_state": {"method": "r²SCAN", "program": "dft", "energy_above_hull_meV_per_atom": 17, "magnetic_order": "antiferromagnetic", "kind_of_order_is_decided_in_this_method": false}, "notes_on_the_results": {"notes": ["Those differ slightly, which adds to the error of any difference between the runs, and can by itself fail a check.", "The remaining notes are on the crystal's structure and ground state.", "The crystal lies 17 meV per atom above another structure of this formula, one built by analogy with a form of SmCo₄B₄, in space group P4_2/n.", "The magnetic order is undecided, since the lowest states are too close to rank with confidence.", "In its magnetic order, a distortion strains the crystal by up to 0.5% and shifts atoms by up to 0.04 Å, which is averaged out in the structure that is given."]}, "run_times": {"this_property": ["The learned potential PET-OMat, first guess at the structure, which DFT may not use (36 atoms): 16 s on 4 vCPUs (AMD EPYC).", "The learned potential PET-OMat, screening and relaxations of candidate slabs, 5 runs: from 10 s (at most 96 atoms) to 3.8 min (at most 138 atoms, 4 faces) on 16 vCPUs (AMD EPYC), summing to 10 min.", "r²SCAN relaxation in a fixed cell, 4 runs (spin-polarised, cell with vacuum): from 4.1 min (72 atoms, 40 k-points, 6 steps) to 6.4 min (72 atoms, 32 k-points, 6 steps) on 16 vCPUs (AMD EPYC), summing to 20 min.", "r²SCAN single point, 8 runs (spin-polarised): from 96 s (36 atoms, 693 k-points) to 5.5 min (108 atoms, 49 k-points, cell with vacuum) on 16 vCPUs (AMD EPYC), summing to 27 min.", "r²SCAN relaxation in a fixed cell (72 atoms, 40 k-points, spin-polarised, cell with vacuum, 7 steps): 56 min on 16 vCPUs (AMD EPYC).", "Together these used 30 vCPU-hours.", "These runs were for 5 cuts of its faces together."]}}